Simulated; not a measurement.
{"material": "amorphous Zr₀.₉Ba₀.₁O₁.₉ on 4H-SiC", "family": "amorphous insulators on GaN and silicon carbide", "design": {"channel": "4H-SiC", "host": "Zr", "guest": "Ba", "share": 0.1, "nitrogen": 0}, "what": "one periodic stack of amorphous Zr₀.₉Ba₀.₁O₁.₉ and 4H-SiC(0001), with two interfaces", "formula": "Ba3Zr28C120H24O71Si120", "method": "Quenched from the melt with the learned potential PET-MAD, and partly relaxed in r²SCAN with the channel's inner planes held. The barriers use this stack's line-up, HSE06 edges for the channel, and dielectric-dependent PBE0 edges for the vibrating glass. The channel is two mirrored halves, whose backs are capped with hydrogen and face each other across a gap.", "check_against_measurements": {"summary": "Barriers for holes were compared with 18 photoemission values from three groups, mostly of simple oxides on GaN. A change of insulator within one group's values was 0.63 eV off, against 1.03 eV for predicting no change, but among the metal oxides alone it was hardly better than predicting no change. Barriers for electrons failed the same check (1.6 eV off, no better than no change), and oxynitrides, the interface's own dipole and the other properties are unchecked.", "properties": {"barrier for holes": {"bar": "missed, with an error in a change of 0.63 eV, where 0.5 was allowed and predicting no change gives 1.03", "least_change_taken_as_resolved": "0.65 eV"}}, "failed": {"barrier for electrons": "an error in a change of 1.63 eV, against a bar of 0.50 and 1.60 for predicting no change"}}, "known_limit": "Against 12 measured cases on GaN and SiC, ten of this method's conduction edges were within about 0.8 eV, as often high as low. MgO's was about 3 eV too low, and that of an oxide of Al and Ti 1.5 eV too high. So a change in the barrier for electrons between insulators was no better than predicting none.", "caveats": ["By our own rule, a cell is partly crystallised if its cations' strongest Bragg peak is over half a perfect crystal's. Glassy ones have 0.15 to 0.4 of it, and some lie between.", "The hybrid's gaps of these glasses can miss those of real films by about 2 eV either way. Silica's is 9.9 eV against a measured 8.9 (Afanas'ev and Stesmans, 2000), and MgO's barriers on GaN are 2.3 eV for holes and 0.1 for electrons, against a measured 1.2 and 2.8 (Supardan and colleagues, 2019)."], "quench_ps": 13.8, "partly_crystallised": false, "strongest_bragg_peak_of_the_cations": 0.277, "barriers_ev": {"electrons": 0.336, "holes": 2.099}, "r2scan_gap_at_one_k_point_ev": 2.442, "largest_force_left_ev_angstrom": 0.078, "structure_from_learned_potential": {"lattice_angstrom": [[9.228, 5.328, 0.0], [-9.228, 5.328, 0.0], [0.0, 0.0, 43.934]], "sites_fractional": [["Si", 0.9991, 0.5051, 0.6265], ["Si", 0.164, 0.8343, 0.6265], ["Si", 0.0022, 0.0042, 0.6247], ["Si", 0.1636, 0.3358, 0.6236], ["Si", 0.3349, 0.6694, 0.624], ["Si", 0.3356, 0.1694, 0.6233], ["Si", 0.4952, 0.4956, 0.6229], ["Si", 0.6675, 0.8294, 0.6225], ["Si", 0.5, 0.0001, 0.6249], ["Si", 0.667, 0.3369, 0.6253], ["Si", 0.8321, 0.6659, 0.6251], ["Si", 0.825, 0.1631, 0.6241], ["C", 0.1663, 0.6693, 0.6109], ["C", 0.3312, 0.9981, 0.6107], ["C", 0.1669, 0.17, 0.6097], ["C", 0.3304, 0.5005, 0.6094], ["C", 0.5015, 0.834, 0.6096], ["C", 0.5001, 0.3335, 0.6089], ["C", 0.6658, 0.6628, 0.6093], ["C", 0.8338, 0.0003, 0.6098], ["C", 0.6635, 0.1674, 0.6098], ["C", 0.8353, 0.5031, 0.6104], ["C", 0.9988, 0.8347, 0.6111], ["C", 0.9949, 0.3342, 0.6111], ["Si", 0.1662, 0.6674, 0.5673], ["Si", 0.3328, 0.9991, 0.5671], ["Si", 0.1667, 0.1674, 0.5666], ["Si", 0.3326, 0.4999, 0.5664], ["Si", 0.5001, 0.8336, 0.5666], ["Si", 0.5003, 0.3332, 0.5664], ["Si", 0.6668, 0.6656, 0.5664], ["Si", 0.8336, 0.0002, 0.5666], ["Si", 0.6659, 0.1669, 0.5669], ["Si", 0.8339, 0.5007, 0.5672], ["Si", 0.9998, 0.8334, 0.5672], ["Si", 0.9986, 0.3338, 0.5672], ["C", 0.1667, 0.5, 0.5522], ["C", 0.3333, 0.8333, 0.5522], ["C", 0.1667, 1.0, 0.5522], ["C", 0.3333, 0.3333, 0.5522], ["C", 0.5, 0.6667, 0.5522], ["C", 0.5, 0.1667, 0.5522], ["C", 0.6667, 0.5, 0.5522], ["C", 0.8333, 0.8333, 0.5522], ["C", 0.6667, 1.0, 0.5522], ["C", 0.8333, 0.3333, 0.5522], ["C", 0.0, 0.6667, 0.5522], ["C", 0.0, 0.1667, 0.5522], ["Si", 0.1667, 0.5, 0.5091], ["Si", 0.3333, 0.8333, 0.5091], ["Si", 0.1667, 1.0, 0.5091], ["Si", 0.3333, 0.3333, 0.5091], ["Si", 0.5, 0.6667, 0.5091], ["Si", 0.5, 0.1667, 0.5091], ["Si", 0.6667, 0.5, 0.5091], ["Si", 0.8333, 0.8333, 0.5091], ["Si", 0.6667, 1.0, 0.5091], ["Si", 0.8333, 0.3333, 0.5091], ["Si", 0.0, 0.6667, 0.5091], ["Si", 0.0, 0.1667, 0.5091], ["C", 0.1667, 0.6667, 0.4948], ["C", 0.3333, 0.0, 0.4948], ["C", 0.1667, 0.1667, 0.4948], ["C", 0.3333, 0.5, 0.4948], ["C", 0.5, 0.8333, 0.4948], ["C", 0.5, 0.3333, 0.4948], ["C", 0.6667, 0.6667, 0.4948], ["C", 0.8333, 0.0, 0.4948], ["C", 0.6667, 0.1667, 0.4948], ["C", 0.8333, 0.5, 0.4948], ["C", 0.0, 0.8333, 0.4948], ["C", 0.0, 0.3333, 0.4948], ["Si", 0.1667, 0.6667, 0.4518], ["Si", 0.3333, 0.0, 0.4518], ["Si", 0.1667, 0.1667, 0.4518], ["Si", 0.3333, 0.5, 0.4518], ["Si", 0.5, 0.8333, 0.4518], ["Si", 0.5, 0.3333, 0.4518], ["Si", 0.6667, 0.6667, 0.4518], ["Si", 0.8333, 0.0, 0.4518], ["Si", 0.6667, 0.1667, 0.4518], ["Si", 0.8333, 0.5, 0.4518], ["Si", 0.0, 0.8333, 0.4518], ["Si", 0.0, 0.3333, 0.4518], ["C", 1.0, 0.5, 0.4376], ["C", 0.1667, 0.8333, 0.4376], ["C", 0.0, 0.0, 0.4376], ["C", 0.1667, 0.3333, 0.4376], ["C", 0.3333, 0.6667, 0.4376], ["C", 0.3333, 0.1667, 0.4376], ["C", 0.5, 0.5, 0.4376], ["C", 0.6667, 0.8333, 0.4376], ["C", 0.5, 1.0, 0.4376], ["C", 0.6667, 0.3333, 0.4376], ["C", 0.8333, 0.6667, 0.4376], ["C", 0.8333, 0.1667, 0.4376], ["Si", 1.0, 0.5, 0.3945], ["Si", 0.1667, 0.8333, 0.3945], ["Si", 0.0, 0.0, 0.3945], ["Si", 0.1667, 0.3333, 0.3945], ["Si", 0.3333, 0.6667, 0.3945], ["Si", 0.3333, 0.1667, 0.3945], ["Si", 0.5, 0.5, 0.3945], ["Si", 0.6667, 0.8333, 0.3945], ["Si", 0.5, 1.0, 0.3945], ["Si", 0.6667, 0.3333, 0.3945], ["Si", 0.8333, 0.6667, 0.3945], ["Si", 0.8333, 0.1667, 0.3945], ["C", 0.1667, 0.6667, 0.3802], ["C", 0.3333, 0.0, 0.3802], ["C", 0.1667, 0.1667, 0.3802], ["C", 0.3333, 0.5, 0.3802], ["C", 0.5, 0.8333, 0.3802], ["C", 0.5, 0.3333, 0.3802], ["C", 0.6667, 0.6667, 0.3802], ["C", 0.8333, 0.0, 0.3802], ["C", 0.6667, 0.1667, 0.3802], ["C", 0.8333, 0.5, 0.3802], ["C", 0.0, 0.8333, 0.3802], ["C", 0.0, 0.3333, 0.3802], ["H", 0.1667, 0.6667, 0.3558], ["H", 0.3333, 0.0, 0.3558], ["H", 0.1667, 0.1667, 0.3558], ["H", 0.3333, 0.5, 0.3558], ["H", 0.5, 0.8333, 0.3558], ["H", 0.5, 0.3333, 0.3558], ["H", 0.6667, 0.6667, 0.3558], ["H", 0.8333, 0.0, 0.3558], ["H", 0.6667, 0.1667, 0.3558], ["H", 0.8333, 0.5, 0.3558], ["H", 0.0, 0.8333, 0.3558], ["H", 0.0, 0.3333, 0.3558], ["Si", 0.0048, 0.5043, 0.0002], ["Si", 0.1699, 0.8413, 0.9981], ["Si", 0.0078, 0.0072, 0.0015], ["Si", 0.1729, 0.3395, 0.0002], ["Si", 0.3361, 0.6705, 0.0001], ["Si", 0.3402, 0.1735, 0.9986], ["Si", 0.5042, 0.5033, 0.0005], ["Si", 0.6698, 0.8356, 0.0002], ["Si", 0.5043, 0.0013, 0.9976], ["Si", 0.6681, 0.3364, 0.0011], ["Si", 0.8387, 0.6725, 0.9996], ["Si", 0.8393, 0.1683, 0.0007], ["C", 0.169, 0.6727, 0.0134], ["C", 0.3388, 0.0046, 0.0125], ["C", 0.1741, 0.1734, 0.0142], ["C", 0.3372, 0.5044, 0.0144], ["C", 0.503, 0.8369, 0.0137], ["C", 0.5028, 0.3363, 0.0148], ["C", 0.6709, 0.6698, 0.014], ["C", 0.8376, 0.0025, 0.0145], ["C", 0.67, 0.1676, 0.0134], ["C", 0.8371, 0.5039, 0.0138], ["C", 0.0045, 0.8383, 0.0144], ["C", 0.0043, 0.3368, 0.0143], ["Si", 0.1669, 0.6681, 0.0569], ["Si", 0.3344, 0.0007, 0.0564], ["Si", 0.1684, 0.168, 0.0573], ["Si", 0.3338, 0.5006, 0.0573], ["Si", 0.5003, 0.8342, 0.057], ["Si", 0.5, 0.3334, 0.0575], ["Si", 0.6674, 0.6672, 0.0572], ["Si", 0.8339, 0.0003, 0.0575], ["Si", 0.6667, 0.1662, 0.057], ["Si", 0.8341, 0.5009, 0.0572], ["Si", 0.001, 0.834, 0.0573], ["Si", 0.0007, 0.3339, 0.0574], ["C", 0.1667, 0.5, 0.0715], ["C", 0.3333, 0.8333, 0.0715], ["C", 0.1667, 1.0, 0.0715], ["C", 0.3333, 0.3333, 0.0715], ["C", 0.5, 0.6667, 0.0715], ["C", 0.5, 0.1667, 0.0715], ["C", 0.6667, 0.5, 0.0715], ["C", 0.8333, 0.8333, 0.0715], ["C", 0.6667, 1.0, 0.0715], ["C", 0.8333, 0.3333, 0.0715], ["C", 0.0, 0.6667, 0.0715], ["C", 0.0, 0.1667, 0.0715], ["Si", 0.1667, 0.5, 0.1146], ["Si", 0.3333, 0.8333, 0.1146], ["Si", 0.1667, 1.0, 0.1146], ["Si", 0.3333, 0.3333, 0.1146], ["Si", 0.5, 0.6667, 0.1146], ["Si", 0.5, 0.1667, 0.1146], ["Si", 0.6667, 0.5, 0.1146], ["Si", 0.8333, 0.8333, 0.1146], ["Si", 0.6667, 1.0, 0.1146], ["Si", 0.8333, 0.3333, 0.1146], ["Si", 0.0, 0.6667, 0.1146], ["Si", 0.0, 0.1667, 0.1146], ["C", 0.1667, 0.6667, 0.129], ["C", 0.3333, 0.0, 0.129], ["C", 0.1667, 0.1667, 0.129], ["C", 0.3333, 0.5, 0.129], ["C", 0.5, 0.8333, 0.129], ["C", 0.5, 0.3333, 0.129], ["C", 0.6667, 0.6667, 0.129], ["C", 0.8333, 0.0, 0.129], ["C", 0.6667, 0.1667, 0.129], ["C", 0.8333, 0.5, 0.129], ["C", 0.0, 0.8333, 0.129], ["C", 0.0, 0.3333, 0.129], ["Si", 0.1667, 0.6667, 0.1719], ["Si", 0.3333, 0.0, 0.1719], ["Si", 0.1667, 0.1667, 0.1719], ["Si", 0.3333, 0.5, 0.1719], ["Si", 0.5, 0.8333, 0.1719], ["Si", 0.5, 0.3333, 0.1719], ["Si", 0.6667, 0.6667, 0.1719], ["Si", 0.8333, 0.0, 0.1719], ["Si", 0.6667, 0.1667, 0.1719], ["Si", 0.8333, 0.5, 0.1719], ["Si", 0.0, 0.8333, 0.1719], ["Si", 0.0, 0.3333, 0.1719], ["C", 1.0, 0.5, 0.1861], ["C", 0.1667, 0.8333, 0.1861], ["C", 0.0, 0.0, 0.1861], ["C", 0.1667, 0.3333, 0.1861], ["C", 0.3333, 0.6667, 0.1861], ["C", 0.3333, 0.1667, 0.1861], ["C", 0.5, 0.5, 0.1861], ["C", 0.6667, 0.8333, 0.1861], ["C", 0.5, 1.0, 0.1861], ["C", 0.6667, 0.3333, 0.1861], ["C", 0.8333, 0.6667, 0.1861], ["C", 0.8333, 0.1667, 0.1861], ["Si", 1.0, 0.5, 0.2292], ["Si", 0.1667, 0.8333, 0.2292], ["Si", 0.0, 0.0, 0.2292], ["Si", 0.1667, 0.3333, 0.2292], ["Si", 0.3333, 0.6667, 0.2292], ["Si", 0.3333, 0.1667, 0.2292], ["Si", 0.5, 0.5, 0.2292], ["Si", 0.6667, 0.8333, 0.2292], ["Si", 0.5, 1.0, 0.2292], ["Si", 0.6667, 0.3333, 0.2292], ["Si", 0.8333, 0.6667, 0.2292], ["Si", 0.8333, 0.1667, 0.2292], ["C", 0.1667, 0.6667, 0.2436], ["C", 0.3333, 0.0, 0.2436], ["C", 0.1667, 0.1667, 0.2436], ["C", 0.3333, 0.5, 0.2436], ["C", 0.5, 0.8333, 0.2436], ["C", 0.5, 0.3333, 0.2436], ["C", 0.6667, 0.6667, 0.2436], ["C", 0.8333, 0.0, 0.2436], ["C", 0.6667, 0.1667, 0.2436], ["C", 0.8333, 0.5, 0.2436], ["C", 0.0, 0.8333, 0.2436], ["C", 0.0, 0.3333, 0.2436], ["H", 0.1667, 0.6667, 0.2679], ["H", 0.3333, 0.0, 0.2679], ["H", 0.1667, 0.1667, 0.2679], ["H", 0.3333, 0.5, 0.2679], ["H", 0.5, 0.8333, 0.2679], ["H", 0.5, 0.3333, 0.2679], ["H", 0.6667, 0.6667, 0.2679], ["H", 0.8333, 0.0, 0.2679], ["H", 0.6667, 0.1667, 0.2679], ["H", 0.8333, 0.5, 0.2679], ["H", 0.0, 0.8333, 0.2679], ["H", 0.0, 0.3333, 0.2679], ["O", 0.0637, 0.8673, 0.7228], ["Zr", 0.3611, 0.4105, 0.8108], ["Zr", 0.3636, 0.0334, 0.9288], ["O", 0.6699, 0.3354, 0.9638], ["O", 0.0085, 0.344, 0.912], ["O", 0.6708, 0.814, 0.6597], ["Zr", 0.7879, 0.5636, 0.869], ["O", 0.7303, 0.1525, 0.9097], ["O", 0.9346, 0.7397, 0.8931], ["Zr", 0.822, 0.3356, 0.9385], ["O", 0.1736, 0.414, 0.7927], ["O", 0.1383, 0.1641, 0.7131], ["O", 0.6738, 0.3492, 0.6613], ["O", 0.6967, 0.6633, 0.8464], ["Zr", 0.1543, 0.8055, 0.8731], ["O", 0.0216, 0.0224, 0.964], ["O", 0.0051, 0.3456, 0.8429], ["O", 0.4909, 0.0506, 0.8094], ["Zr", 0.2025, 0.0309, 0.6916], ["O", 0.2866, 0.4771, 0.7252], ["Zr", 0.9753, 0.676, 0.6999], ["O", 0.5673, 0.8219, 0.8925], ["Zr", 0.2792, 0.1768, 0.8663], ["O", 0.356, 0.1358, 0.7231], ["O", 0.5024, 0.4958, 0.9638], ["O", 0.2069, 0.2388, 0.9047], ["O", 0.7148, 0.8879, 0.7707], ["O", 0.8504, 0.7458, 0.782], ["Zr", 0.6837, 0.2394, 0.8064], ["Zr", 0.0095, 0.4639, 0.7538], ["O", 0.2817, 0.771, 0.8403], ["O", 0.8775, 0.0067, 0.8283], ["O", 0.019, 0.0235, 0.6624], ["O", 0.1773, 0.2181, 0.8311], ["O", 0.5475, 0.7339, 0.7113], ["O", 0.1675, 0.8621, 0.9606], ["O", 0.7945, 0.7014, 0.722], ["O", 0.3254, 0.6651, 0.9633], ["O", 0.4873, 0.4926, 0.66], ["O", 0.4419, 0.3585, 0.8477], ["Zr", 0.1463, 0.5564, 0.8264], ["Zr", 0.8403, 0.2898, 0.871], ["O", 0.3517, 0.1832, 0.9609], ["Zr", 0.5099, 0.6329, 0.8708], ["O", 0.5448, 0.5743, 0.7871], ["Zr", 0.4334, 0.3903, 0.9251], ["Zr", 0.9799, 0.174, 0.6895], ["O", 0.3354, 0.2728, 0.7763], ["O", 0.8229, 0.0031, 0.7129], ["O", 0.1698, 0.9657, 0.9078], ["Zr", 0.1996, 0.5451, 0.9295], ["O", 0.0048, 0.4931, 0.9622], ["Zr", 0.6744, 0.952, 0.9266], ["Ba", 0.2275, 0.9853, 0.7845], ["O", 0.5063, 0.9992, 0.959], ["Zr", 0.6124, 0.9317, 0.6923], ["O", 0.0132, 0.5267, 0.6645], ["Zr", 0.6967, 0.5552, 0.7608], ["Zr", 0.036, 0.1817, 0.931], ["O", 0.5391, 0.9786, 0.7274], ["Zr", 0.4935, 0.9384, 0.8482], ["O", 0.8651, 0.5123, 0.7363], ["Ba", 0.4324, 0.7503, 0.7599], ["O", 0.1479, 0.8369, 0.665], ["O", 0.1141, 0.6208, 0.7853], ["O", 0.8113, 0.43, 0.9004], ["O", 0.1486, 0.342, 0.6617], ["O", 0.1723, 0.3419, 0.9622], ["O", 0.878, 0.9785, 0.9162], ["O", 0.6691, 0.8426, 0.9633], ["Zr", 0.6308, 0.6333, 0.6887], ["O", 0.551, 0.4584, 0.7238], ["O", 0.4009, 0.9543, 0.8886], ["O", 0.3343, 0.1655, 0.6602], ["O", 0.3593, 0.5248, 0.9075], ["O", 0.6509, 0.3634, 0.7785], ["O", 0.1797, 0.682, 0.9054], ["O", 0.1352, 0.6352, 0.7201], ["O", 0.9975, 0.3395, 0.7159], ["Zr", 0.9794, 0.8469, 0.9334], ["O", 0.8482, 0.1691, 0.9626], ["O", 0.0262, 0.0693, 0.7727], ["O", 0.7448, 0.3797, 0.8423], ["O", 0.4404, 0.2189, 0.904], ["O", 0.8718, 0.2782, 0.784], ["O", 0.5572, 0.8024, 0.8324], ["O", 0.7019, 0.12, 0.8466], ["O", 0.2163, 0.9884, 0.8463], ["O", 0.5069, 0.9936, 0.662], ["Ba", 0.6303, 0.248, 0.7108], ["O", 0.0036, 0.6157, 0.8505], ["Zr", 0.3339, 0.3161, 0.7335], ["Zr", 0.0054, 0.1913, 0.806], ["Zr", 0.192, 0.5236, 0.6906], ["O", 0.8546, 0.6897, 0.9624], ["O", 0.3304, 0.5441, 0.8422], ["O", 0.8299, 0.6665, 0.6637], ["Zr", 0.8827, 0.9085, 0.746], ["Zr", 0.7389, 0.8175, 0.8118], ["O", 0.8105, 0.1414, 0.6618], ["O", 0.6033, 0.5311, 0.8978], ["O", 0.3344, 0.6661, 0.6613]]}, "structure_after_r2scan": {"lattice_angstrom": [[9.228, 5.328, 0.0], [-9.228, 5.328, 0.0], [0.0, 0.0, 43.934]], "sites_fractional": [["Si", 0.9974, 0.5024, 0.6259], ["Si", 0.1622, 0.8317, 0.6259], ["Si", 1.0, 0.0015, 0.6241], ["Si", 0.1612, 0.3328, 0.6235], ["Si", 0.3326, 0.6668, 0.6238], ["Si", 0.3336, 0.1666, 0.6232], ["Si", 0.4927, 0.4928, 0.6225], ["Si", 0.6653, 0.8268, 0.6224], ["Si", 0.499, 0.9982, 0.6247], ["Si", 0.6653, 0.3351, 0.625], ["Si", 0.8305, 0.6637, 0.6246], ["Si", 0.8237, 0.1613, 0.6236], ["C", 0.1649, 0.6672, 0.6107], ["C", 0.3303, 0.9963, 0.6106], ["C", 0.1656, 0.1679, 0.6097], ["C", 0.3283, 0.4983, 0.6094], ["C", 0.4997, 0.8319, 0.6097], ["C", 0.4981, 0.331, 0.6088], ["C", 0.6638, 0.6606, 0.6092], ["C", 0.8316, 0.9978, 0.6097], ["C", 0.6622, 0.1659, 0.6097], ["C", 0.8336, 0.501, 0.6101], ["C", 0.9972, 0.8327, 0.6108], ["C", 0.9935, 0.3321, 0.6108], ["Si", 0.1661, 0.667, 0.5672], ["Si", 0.3327, 0.9988, 0.5671], ["Si", 0.1665, 0.1672, 0.5666], ["Si", 0.3322, 0.4994, 0.5664], ["Si", 0.4998, 0.8331, 0.5666], ["Si", 0.4999, 0.3327, 0.5664], ["Si", 0.6665, 0.6651, 0.5663], ["Si", 0.8332, 0.9996, 0.5666], ["Si", 0.6657, 0.1666, 0.5668], ["Si", 0.8337, 0.5003, 0.567], ["Si", 0.9995, 0.833, 0.5671], ["Si", 0.9984, 0.3334, 0.567], ["C", 0.1667, 0.5, 0.5522], ["C", 0.3333, 0.8333, 0.5522], ["C", 0.1667, 1.0, 0.5522], ["C", 0.3333, 0.3333, 0.5522], ["C", 0.5, 0.6667, 0.5522], ["C", 0.5, 0.1667, 0.5522], ["C", 0.6667, 0.5, 0.5522], ["C", 0.8333, 0.8333, 0.5522], ["C", 0.6667, 1.0, 0.5522], ["C", 0.8333, 0.3333, 0.5522], ["C", 0.0, 0.6667, 0.5522], ["C", 0.0, 0.1667, 0.5522], ["Si", 0.1667, 0.5, 0.5091], ["Si", 0.3333, 0.8333, 0.5091], ["Si", 0.1667, 1.0, 0.5091], ["Si", 0.3333, 0.3333, 0.5091], ["Si", 0.5, 0.6667, 0.5091], ["Si", 0.5, 0.1667, 0.5091], ["Si", 0.6667, 0.5, 0.5091], ["Si", 0.8333, 0.8333, 0.5091], ["Si", 0.6667, 1.0, 0.5091], ["Si", 0.8333, 0.3333, 0.5091], ["Si", 0.0, 0.6667, 0.5091], ["Si", 0.0, 0.1667, 0.5091], ["C", 0.1667, 0.6667, 0.4948], ["C", 0.3333, 0.0, 0.4948], ["C", 0.1667, 0.1667, 0.4948], ["C", 0.3333, 0.5, 0.4948], ["C", 0.5, 0.8333, 0.4948], ["C", 0.5, 0.3333, 0.4948], ["C", 0.6667, 0.6667, 0.4948], ["C", 0.8333, 0.0, 0.4948], ["C", 0.6667, 0.1667, 0.4948], ["C", 0.8333, 0.5, 0.4948], ["C", 0.0, 0.8333, 0.4948], ["C", 0.0, 0.3333, 0.4948], ["Si", 0.1667, 0.6667, 0.4518], ["Si", 0.3333, 0.0, 0.4518], ["Si", 0.1667, 0.1667, 0.4518], ["Si", 0.3333, 0.5, 0.4518], ["Si", 0.5, 0.8333, 0.4518], ["Si", 0.5, 0.3333, 0.4518], ["Si", 0.6667, 0.6667, 0.4518], ["Si", 0.8333, 0.0, 0.4518], ["Si", 0.6667, 0.1667, 0.4518], ["Si", 0.8333, 0.5, 0.4518], ["Si", 0.0, 0.8333, 0.4518], ["Si", 0.0, 0.3333, 0.4518], ["C", 1.0, 0.5, 0.4376], ["C", 0.1667, 0.8333, 0.4376], ["C", 0.0, 0.0, 0.4376], ["C", 0.1667, 0.3333, 0.4376], ["C", 0.3333, 0.6667, 0.4376], ["C", 0.3333, 0.1667, 0.4376], ["C", 0.5, 0.5, 0.4376], ["C", 0.6667, 0.8333, 0.4376], ["C", 0.5, 1.0, 0.4376], ["C", 0.6667, 0.3333, 0.4376], ["C", 0.8333, 0.6667, 0.4376], ["C", 0.8333, 0.1667, 0.4376], ["Si", 1.0, 0.5, 0.3945], ["Si", 0.1667, 0.8333, 0.3945], ["Si", 0.0, 0.0, 0.3945], ["Si", 0.1667, 0.3333, 0.3945], ["Si", 0.3333, 0.6667, 0.3945], ["Si", 0.3333, 0.1667, 0.3945], ["Si", 0.5, 0.5, 0.3945], ["Si", 0.6667, 0.8333, 0.3945], ["Si", 0.5, 1.0, 0.3945], ["Si", 0.6667, 0.3333, 0.3945], ["Si", 0.8333, 0.6667, 0.3945], ["Si", 0.8333, 0.1667, 0.3945], ["C", 0.1667, 0.6667, 0.3802], ["C", 0.3333, 0.0, 0.3802], ["C", 0.1667, 0.1667, 0.3802], ["C", 0.3333, 0.5, 0.3802], ["C", 0.5, 0.8333, 0.3802], ["C", 0.5, 0.3333, 0.3802], ["C", 0.6667, 0.6667, 0.3802], ["C", 0.8333, 0.0, 0.3802], ["C", 0.6667, 0.1667, 0.3802], ["C", 0.8333, 0.5, 0.3802], ["C", 0.0, 0.8333, 0.3802], ["C", 0.0, 0.3333, 0.3802], ["H", 0.1667, 0.6667, 0.3558], ["H", 0.3333, 0.0, 0.3558], ["H", 0.1667, 0.1667, 0.3558], ["H", 0.3333, 0.5, 0.3558], ["H", 0.5, 0.8333, 0.3558], ["H", 0.5, 0.3333, 0.3558], ["H", 0.6667, 0.6667, 0.3558], ["H", 0.8333, 0.0, 0.3558], ["H", 0.6667, 0.1667, 0.3558], ["H", 0.8333, 0.5, 0.3558], ["H", 0.0, 0.8333, 0.3558], ["H", 0.0, 0.3333, 0.3558], ["Si", 0.0022, 0.5009, 0.0002], ["Si", 0.1675, 0.8382, 0.998], ["Si", 0.005, 0.0035, 0.001], ["Si", 0.1705, 0.3359, 0.9999], ["Si", 0.3343, 0.6676, 0.9999], ["Si", 0.3378, 0.1702, 0.9985], ["Si", 0.5018, 0.5, 0.9999], ["Si", 0.6675, 0.8324, 0.0002], ["Si", 0.5024, 0.9985, 0.9977], ["Si", 0.6661, 0.334, 0.001], ["Si", 0.8365, 0.6696, 0.9995], ["Si", 0.8368, 0.1654, 0.0008], ["C", 0.1672, 0.67, 0.0132], ["C", 0.3369, 0.0019, 0.0124], ["C", 0.1714, 0.1701, 0.0139], ["C", 0.3353, 0.5015, 0.0141], ["C", 0.5012, 0.8342, 0.0137], ["C", 0.501, 0.3339, 0.0146], ["C", 0.6686, 0.6667, 0.0138], ["C", 0.8356, 0.9996, 0.0144], ["C", 0.6681, 0.1655, 0.0134], ["C", 0.8353, 0.5016, 0.0138], ["C", 0.0025, 0.8357, 0.0142], ["C", 0.0026, 0.3341, 0.0142], ["Si", 0.1664, 0.6676, 0.0568], ["Si", 0.3341, 0.0002, 0.0564], ["Si", 0.168, 0.1675, 0.0571], ["Si", 0.3335, 0.5, 0.0571], ["Si", 0.4999, 0.8336, 0.0569], ["Si", 0.4997, 0.3331, 0.0573], ["Si", 0.6669, 0.6665, 0.057], ["Si", 0.8336, 0.9997, 0.0574], ["Si", 0.6663, 0.1657, 0.057], ["Si", 0.8337, 0.5006, 0.0571], ["Si", 0.0005, 0.8336, 0.0572], ["Si", 0.0005, 0.3334, 0.0573], ["C", 0.1667, 0.5, 0.0715], ["C", 0.3333, 0.8333, 0.0715], ["C", 0.1667, 1.0, 0.0715], ["C", 0.3333, 0.3333, 0.0715], ["C", 0.5, 0.6667, 0.0715], ["C", 0.5, 0.1667, 0.0715], ["C", 0.6667, 0.5, 0.0715], ["C", 0.8333, 0.8333, 0.0715], ["C", 0.6667, 1.0, 0.0715], ["C", 0.8333, 0.3333, 0.0715], ["C", 0.0, 0.6667, 0.0715], ["C", 0.0, 0.1667, 0.0715], ["Si", 0.1667, 0.5, 0.1146], ["Si", 0.3333, 0.8333, 0.1146], ["Si", 0.1667, 1.0, 0.1146], ["Si", 0.3333, 0.3333, 0.1146], ["Si", 0.5, 0.6667, 0.1146], ["Si", 0.5, 0.1667, 0.1146], ["Si", 0.6667, 0.5, 0.1146], ["Si", 0.8333, 0.8333, 0.1146], ["Si", 0.6667, 1.0, 0.1146], ["Si", 0.8333, 0.3333, 0.1146], ["Si", 0.0, 0.6667, 0.1146], ["Si", 0.0, 0.1667, 0.1146], ["C", 0.1667, 0.6667, 0.129], ["C", 0.3333, 0.0, 0.129], ["C", 0.1667, 0.1667, 0.129], ["C", 0.3333, 0.5, 0.129], ["C", 0.5, 0.8333, 0.129], ["C", 0.5, 0.3333, 0.129], ["C", 0.6667, 0.6667, 0.129], ["C", 0.8333, 0.0, 0.129], ["C", 0.6667, 0.1667, 0.129], ["C", 0.8333, 0.5, 0.129], ["C", 0.0, 0.8333, 0.129], ["C", 0.0, 0.3333, 0.129], ["Si", 0.1667, 0.6667, 0.1719], ["Si", 0.3333, 0.0, 0.1719], ["Si", 0.1667, 0.1667, 0.1719], ["Si", 0.3333, 0.5, 0.1719], ["Si", 0.5, 0.8333, 0.1719], ["Si", 0.5, 0.3333, 0.1719], ["Si", 0.6667, 0.6667, 0.1719], ["Si", 0.8333, 0.0, 0.1719], ["Si", 0.6667, 0.1667, 0.1719], ["Si", 0.8333, 0.5, 0.1719], ["Si", 0.0, 0.8333, 0.1719], ["Si", 0.0, 0.3333, 0.1719], ["C", 1.0, 0.5, 0.1861], ["C", 0.1667, 0.8333, 0.1861], ["C", 0.0, 0.0, 0.1861], ["C", 0.1667, 0.3333, 0.1861], ["C", 0.3333, 0.6667, 0.1861], ["C", 0.3333, 0.1667, 0.1861], ["C", 0.5, 0.5, 0.1861], ["C", 0.6667, 0.8333, 0.1861], ["C", 0.5, 1.0, 0.1861], ["C", 0.6667, 0.3333, 0.1861], ["C", 0.8333, 0.6667, 0.1861], ["C", 0.8333, 0.1667, 0.1861], ["Si", 1.0, 0.5, 0.2292], ["Si", 0.1667, 0.8333, 0.2292], ["Si", 0.0, 0.0, 0.2292], ["Si", 0.1667, 0.3333, 0.2292], ["Si", 0.3333, 0.6667, 0.2292], ["Si", 0.3333, 0.1667, 0.2292], ["Si", 0.5, 0.5, 0.2292], ["Si", 0.6667, 0.8333, 0.2292], ["Si", 0.5, 1.0, 0.2292], ["Si", 0.6667, 0.3333, 0.2292], ["Si", 0.8333, 0.6667, 0.2292], ["Si", 0.8333, 0.1667, 0.2292], ["C", 0.1667, 0.6667, 0.2436], ["C", 0.3333, 0.0, 0.2436], ["C", 0.1667, 0.1667, 0.2436], ["C", 0.3333, 0.5, 0.2436], ["C", 0.5, 0.8333, 0.2436], ["C", 0.5, 0.3333, 0.2436], ["C", 0.6667, 0.6667, 0.2436], ["C", 0.8333, 0.0, 0.2436], ["C", 0.6667, 0.1667, 0.2436], ["C", 0.8333, 0.5, 0.2436], ["C", 0.0, 0.8333, 0.2436], ["C", 0.0, 0.3333, 0.2436], ["H", 0.1667, 0.6667, 0.2679], ["H", 0.3333, 0.0, 0.2679], ["H", 0.1667, 0.1667, 0.2679], ["H", 0.3333, 0.5, 0.2679], ["H", 0.5, 0.8333, 0.2679], ["H", 0.5, 0.3333, 0.2679], ["H", 0.6667, 0.6667, 0.2679], ["H", 0.8333, 0.0, 0.2679], ["H", 0.6667, 0.1667, 0.2679], ["H", 0.8333, 0.5, 0.2679], ["H", 0.0, 0.8333, 0.2679], ["H", 0.0, 0.3333, 0.2679], ["O", 0.0552, 0.8573, 0.7219], ["Zr", 0.355, 0.3861, 0.8112], ["Zr", 0.3508, 0.0177, 0.9294], ["O", 0.667, 0.3311, 0.9637], ["O", 0.003, 0.3386, 0.9122], ["O", 0.6662, 0.8076, 0.6596], ["Zr", 0.7711, 0.5436, 0.8691], ["O", 0.7274, 0.1437, 0.9097], ["O", 0.9196, 0.7227, 0.8927], ["Zr", 0.8173, 0.3292, 0.9386], ["O", 0.1664, 0.3933, 0.7938], ["O", 0.1321, 0.157, 0.7126], ["O", 0.6713, 0.3493, 0.6609], ["O", 0.6798, 0.6417, 0.8459], ["Zr", 0.1393, 0.7828, 0.873], ["O", 0.0163, 0.015, 0.9634], ["O", 0.9954, 0.3255, 0.8429], ["O", 0.4802, 0.0289, 0.8091], ["Zr", 0.1941, 0.0221, 0.6906], ["O", 0.2787, 0.4674, 0.725], ["Zr", 0.9688, 0.6651, 0.6996], ["O", 0.5591, 0.8132, 0.8927], ["Zr", 0.267, 0.1494, 0.8663], ["O", 0.3477, 0.1258, 0.7225], ["O", 0.4975, 0.4892, 0.9631], ["O", 0.1951, 0.2241, 0.9044], ["O", 0.6999, 0.8681, 0.7704], ["O", 0.8389, 0.7296, 0.7815], ["Zr", 0.6705, 0.2214, 0.8062], ["Zr", 0.9975, 0.4472, 0.7537], ["O", 0.2737, 0.7465, 0.8427], ["O", 0.8656, 0.9854, 0.8276], ["O", 0.0143, 0.0186, 0.6619], ["O", 0.1644, 0.1956, 0.8321], ["O", 0.5384, 0.7198, 0.7109], ["O", 0.1643, 0.8578, 0.9604], ["O", 0.7868, 0.688, 0.7217], ["O", 0.3243, 0.6622, 0.9631], ["O", 0.4816, 0.4862, 0.6596], ["O", 0.4333, 0.3103, 0.8439], ["Zr", 0.1398, 0.5357, 0.8269], ["Zr", 0.8311, 0.2766, 0.8706], ["O", 0.3463, 0.1768, 0.9608], ["Zr", 0.4997, 0.6226, 0.8716], ["O", 0.5339, 0.5547, 0.7869], ["Zr", 0.4168, 0.3727, 0.9259], ["Zr", 0.9716, 0.1644, 0.6894], ["O", 0.3203, 0.2535, 0.7756], ["O", 0.8131, 0.9926, 0.7127], ["O", 0.1583, 0.9515, 0.9064], ["Zr", 0.1932, 0.5368, 0.9306], ["O", 0.0, 0.4874, 0.9622], ["Zr", 0.6629, 0.9431, 0.9271], ["Ba", 0.2185, 0.9725, 0.7828], ["O", 0.5039, 0.9942, 0.959], ["Zr", 0.6006, 0.917, 0.6925], ["O", 0.0105, 0.522, 0.6641], ["Zr", 0.6871, 0.5378, 0.7603], ["Zr", 0.0264, 0.1728, 0.9307], ["O", 0.522, 0.9606, 0.7271], ["Zr", 0.4835, 0.9236, 0.8488], ["O", 0.8556, 0.4982, 0.7361], ["Ba", 0.4179, 0.731, 0.76], ["O", 0.1448, 0.832, 0.6643], ["O", 0.1092, 0.6013, 0.7859], ["O", 0.7979, 0.4138, 0.9002], ["O", 0.1431, 0.336, 0.6616], ["O", 0.1686, 0.3356, 0.9616], ["O", 0.8691, 0.9692, 0.916], ["O", 0.6656, 0.8358, 0.9632], ["Zr", 0.6264, 0.6239, 0.6879], ["O", 0.5435, 0.4466, 0.7231], ["O", 0.3956, 0.9464, 0.8895], ["O", 0.33, 0.1598, 0.6602], ["O", 0.3486, 0.5136, 0.9079], ["O", 0.6401, 0.3451, 0.7777], ["O", 0.1714, 0.6743, 0.9071], ["O", 0.126, 0.6236, 0.7201], ["O", 0.9896, 0.3298, 0.7158], ["Zr", 0.9685, 0.8382, 0.9323], ["O", 0.8436, 0.1639, 0.9625], ["O", 0.0132, 0.053, 0.7722], ["O", 0.7361, 0.3646, 0.8418], ["O", 0.426, 0.2036, 0.9045], ["O", 0.8615, 0.2634, 0.784], ["O", 0.5462, 0.7864, 0.8329], ["O", 0.6921, 0.105, 0.8466], ["O", 0.2029, 0.9618, 0.8454], ["O", 0.5056, 0.9904, 0.6619], ["Ba", 0.6193, 0.2339, 0.7089], ["O", 0.9929, 0.5924, 0.8511], ["Zr", 0.3259, 0.3052, 0.733], ["Zr", 0.9966, 0.1739, 0.8066], ["Zr", 0.1874, 0.5169, 0.69], ["O", 0.8508, 0.6843, 0.9622], ["O", 0.3262, 0.5198, 0.8427], ["O", 0.8272, 0.6626, 0.6632], ["Zr", 0.8692, 0.8929, 0.7458], ["Zr", 0.7242, 0.797, 0.8115], ["O", 0.8098, 0.1403, 0.6613], ["O", 0.5842, 0.5079, 0.8963], ["O", 0.3308, 0.662, 0.6613]]}, "definitions": "The barrier for holes is the channel's valence edge less the insulator's, and that for electrons is the insulator's conduction edge less the channel's. By our own rule, the glass's valence edge passes over one filled level for every 20 anions, which in oxides usually puts it 0.2 to 0.7 eV under the highest, and with nitrogen can put it further. Its conduction edge passes over up to as many empty levels that are spread over fewer than ten atoms.", "run_times": ["r²SCAN and HSE06 on the channel's crystal (8 atoms): 8 s on 16 vCPUs (Intel Xeon).", "melt, quench and vibrations of the glass with PET-MAD, 6 runs (99 atoms): 1,685 to 2,262 s each on 4 vCPUs (AMD EPYC, Intel Xeon).", "r²SCAN relaxation of the glass in the DFT code, 6 runs (99 atoms): 126 to 374 s each on 16 vCPUs (AMD EPYC).", "levels of the glass in the DFT code, once with HSE06 and twice with dielectric-dependent PBE0, 6 runs (99 atoms): 277 to 723 s each on 16 vCPUs (AMD EPYC, Intel Xeon).", "melt and quench of the insulator on the channel with PET-MAD, 10 runs (270 atoms): 706 to 1,478 s each on 16 vCPUs (AMD EPYC, Intel Xeon).", "r²SCAN relaxation of the stack in the DFT code, 10 runs (366 atoms): 231 to 493 s each on 16 vCPUs (AMD EPYC, Intel Xeon)."]}